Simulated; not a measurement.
{"formula": "Mg3Au4Zn", "space_group": "P4/mmm", "property": "electric field gradients and quadrupole couplings", "method": {"name": "r²SCAN", "program": "dft", "known_error": "In our tests on 74 crystals, 83 quadrupole couplings of various elements lay typically 10% from the measured ones, and within 25% four times in five, though small ones can be far off."}, "notes": ["Spin–orbit coupling is left out, which can move the gradients at and beside Au. In our tests it moved some heavy elements' by next to nothing, and Bi's in Bi₂Se₃ by over half."], "caution": "Some of these results are doubtful; see the notes after them.", "values": {"sites": null}, "structure": {"cell": {"a": 3.263, "c": 12.778}, "sites": [["Mg", "1a", 0, 0, 0], ["Mg", "2g", 0, 0, 0.2562], ["Au", "2h", 0.5, 0.5, 0.1287], ["Au", "2h", 0.5, 0.5, 0.3833], ["Zn", "1b", 0, 0, 0.5]], "relaxed_in": "r²SCAN", "starting_structure": "a calculated one from the Alexandria database"}, "ground_state": {"method": "r²SCAN", "program": "dft", "energy_above_hull_meV_per_atom": 4, "magnetic_order": "none"}, "notes_on_the_results": {"notes": ["The gradients are for atoms at rest. Vzz is the tensor's principal value of largest size, in 10²¹ V/m², and η its asymmetry. C_Q is the size of eQVzz/h, for ¹⁹⁷Au, which has spin 3/2 and Q = +547 mb (Stone, IAEA, INDC(NDS)-0833, 2021). A site's number counts its element's sites in the structure's order. None is given as a value, since a gradient at Au didn't settle.", "The gradient at Au1 didn't settle, since its Vzz of about +0.37 changes by 0.42 on a coarser mesh of k-points.", "At Au2, Vzz = −4.52 along c (towards a neighbouring Au) and η = 0, so ¹⁹⁷Au has C_Q = 59.8 MHz and its NQR line at 29.9 MHz.", "By Löwdin's projections, Au2's d orbitals hold 9.81 electrons, and dxy + dx²−y² − (dxz + dyz)/2 − dz² is 0.00, with z along the axis of Vzz. These counts move charge from anions to cations, so they compare only between sites with like neighbours, and to about 0.03 electron. A positive imbalance makes Vzz more positive, but uneven p orbitals, which aren't counted, often outweigh it.", "Vzz at other sites: Mg1 −0.09, Mg2 +0.05, Zn −0.42.", "At another element's site that isn't called unsure, a coarser mesh of k-points may change the gradient by up to a quarter, or by 0.04 × 10²¹ V/m² where it is small."]}, "run_times": {"this_property": ["r²SCAN single point with electric field gradients (8 atoms, 2,888 k-points, 800 eV cutoff): 25 s on 16 vCPUs (AMD EPYC).", "r²SCAN single point with electric field gradients (8 atoms, 1,350 k-points, 800 eV cutoff): 67 s on 4 vCPUs (AMD EPYC).", "r²SCAN single point (8 atoms, 676 k-points): 22 s on 4 vCPUs (AMD EPYC).", "Together these used 13 vCPU-minutes."]}}